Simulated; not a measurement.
{"formula": "BiZn2VO6", "space_group": "P-1", "property": "point defect", "of": {"defect": "Al on Zn's site", "site": ["Zn", "2i", 0.2762, 0.9082, 0.5885]}, "method": {"name": "r²SCAN supercell at one k-point, searched from several starting structures in PBEsol, relaxed in VASP, given its energies by single points in our DFT code, corrected for its size, and set against HSE06's band edges", "program": "VASP 6.6.1 for the supercells' structures, with our DFT code for their energies, our DFT code for the band edges and the permittivity, and pydefect 0.10.1 for the correction", "known_error": "Twenty donors' levels were 0.15 eV from measured ones on average, but the seven deeper than 0.1 eV were 0.4 off and the worst 1.4; formation energies were 0.5 eV off for Schottky and Frenkel pairs, nearly all in halides, and a like calculation of neutral oxygen vacancies was 0.8 eV off. All those tests but the oxygen vacancies' had VASP's energies for the supercells, and not our DFT code's. The cells weren't relaxed again in our DFT code, which would usually change the energies only slightly. A capture's relaxation and emission peak are more sensitive to that."}, "notes": ["Charges from +1 to −1 were calculated, in a supercell of 80 atoms whose images lie 10.5 Å apart. There, at one mean-value k-point, away from Γ, VASP relaxed eleven defect structures with PBEsol, and then, with r²SCAN, the best at each charge that the defect held. A relaxation stops, often at its first step in the second functional, once it is predicted to gain under 4 meV more in the first or 8 meV in the second, and that gain is counted. One that runs out of steps may have up to 50 meV left. The size correction (after Kumagai and Oba) uses a static permittivity of 12.7 to 18.4 by axis. Of two sites it is on the one that is lowest at a charge of +1, by 0.04 eV in PBEsol. Its other charges were started only there, and on another site its levels may differ.", "Only the nearest neighbours are listed, so longer bonds may be left out. In such a compound of Bi and V, HSE06's gap may be too wide as well as too narrow, and the levels' depths err with it. The edges' error also passes into the formation energies of charged states, and of those with a shallow or localised carrier."], "caution": "Some of these results are doubtful; see the notes after them.", "values": {"host_band_gap_eV": 4.05, "stable_charges": [1, 0], "further_charges_may_be_stable": true, "transition_levels": [{"charges": "+1/0", "above_valence_band_eV": 3.21, "below_conduction_band_eV": 0.83, "kind": "electron localised at the defect"}], "formation_energy_with_fermi_level_at_valence_band_top_eV": {"+1": -1.77, "0": 1.44}, "formation_energy_with_fermi_level_in_mid_gap_eV": 0.25, "growth_for_these_energies": {"favours_the_defect": "most", "chemical_potentials_from_elements_at_0_K_eV": {"Al": -4.94, "Zn": -0.9}, "in_equilibrium_with": ["elemental Bi", "solid ZnO from the Materials Project", "solid BiVO₄ from the Materials Project", "solid ZnAl₂O₄ from the Materials Project", "solid ZnV₂O₄ from the Materials Project"]}, "unpaired_electrons": {"+1": 0, "0": 1}, "capture_of_a_carrier": {"charge_before": 0, "captures": "hole", "zero_phonon_line_eV": 3.21, "relaxation_energy_eV": 0.8, "mean_phonon_energy_meV": 76, "huang_rhys_factor": 10.6, "classical_barrier_to_nonradiative_capture_eV": 1.81, "emission_peak_if_radiative_eV": 2.41, "emission_width_at_300_K_eV": 0.61}}, "structure": {"cell": {"a": 5.725, "b": 6.863, "c": 6.897, "alpha": 80.32, "beta": 79.11, "gamma": 80.56}, "sites": [["Bi", "2i", 0.2157, 0.2963, 0.2147], ["Zn", "2i", 0.2762, 0.9082, 0.5885], ["Zn", "2i", 0.2792, 0.3876, 0.6719], ["V", "2i", 0.2284, 0.8052, 0.1148], ["O", "2i", 0.009, 0.3131, 0.8941], ["O", "2i", 0.135, 0.6605, 0.6209], ["O", "2i", 0.1393, 0.9848, 0.279], ["O", "2i", 0.3373, 0.9058, 0.8823], ["O", "2i", 0.3581, 0.1904, 0.494], ["O", "2i", 0.4448, 0.6222, 0.1944]], "relaxed_in": "r²SCAN", "starting_structure": "a calculated one from the Materials Project"}, "ground_state": {"method": "r²SCAN", "program": "our DFT code", "energy_above_hull_meV_per_atom": 3, "magnetic_order": "none"}, "notes_on_the_results": {"notes": ["Aligned by the mean electrostatic potential, HSE06's valence-band top lies 0.59 eV below r²SCAN's, and its conduction-band bottom 0.47 eV above r²SCAN's, whose gap is 2.99 eV with the supercell's settings. These values leave out spin–orbit coupling, which narrows the ground state's gap by 0.03 eV. Unless it is said below, a deep level stays put while those edges move, so its depth changes by that edge's shift.", "The formation energies and levels are from single points in our DFT code with r²SCAN, at the same k-point, on the structures that VASP relaxed: the perfect cell's and the defect's at a charge of +1, and also as the trapped electron distorts it. The elements' energies are our DFT code's too, as the chemical potentials are. The structures, the spins, the orbitals that decide which states count and the relaxation that follows a capture are VASP's. So are r²SCAN's own gap and band edges above, and the energy by which the perfect crystal traps a carrier, which therefore compares only roughly with the energies here.", "At the level (+1/0) the electron is localised on a single V (one with 4 O neighbours). Its energy is taken from the orbital that it fills, in the distorted cell with that orbital empty, since r²SCAN would spread it out, and moves with the conduction-band bottom from r²SCAN to HSE06. It isn't known whether the defect can turn negative, since no starting structure put a second electron into the first one's distortion.", "At a charge of +1, it has 6 O at 1.85 to 2.12 Å, where Zn had 5 O at 1.96 to 2.36 Å. At a charge of 0 the defect has the localised electron. 76% of its orbital is on one V. The V's 4 bonds to O, of 1.69 to 1.81 Å, lengthen by between 0.05 and 0.08 Å.", "These energies put the crystal 3 meV per atom above its competing phases of other formulas, which is within the functional's error, so it is taken as level with them, which narrows the chemical potentials' range or fixes them.", "At a charge of 0 the defect can capture a hole from the valence-band top, which frees 3.21 eV. The atoms then move, by 2.3 amu^½ Å in mass-weighted distance, and give 0.80 eV to phonons, so the emission peaks at 2.41 eV. Of that relaxation, 0.27 eV is the correction for the cell's size, mostly for the ions' polarisation beyond it. The motion and its forces are only those within the cell. By the forces that set off that motion, the phonons' mean energy is 76 meV, and so the Huang–Rhys factor is 11. That makes the band 0.58 eV wide at half its height in the cold, and 0.61 eV at 300 K. The two states' parabolas cross 1.8 eV up, which is the classical barrier to capture without light. Any error in HSE06's gap passes into these energies. Stiff modes rule the phonons' mean energy, so the Huang–Rhys factor is a lower bound. The hole is taken from its band's edge, though by this method it first traps itself in this crystal, by 0.45 eV, which would lower the zero-phonon line by as much. In our tests in GaN, this method's emission peaks were 0.15 to 0.9 eV too low.", "At a charge of −1 the extra electrons spread widely from each of the search's usual starting structures that settled in PBEsol, whose conduction band lies too low. So four distorted starting structures were relaxed again at a k-point where that band lies 0.10 eV higher. None gave a settled structure with those electrons localised in the gap. A DX centre isn't ruled out.", "By this method an electron also traps itself in the perfect crystal, by 0.60 eV, so no more than the rest of its depth binds it to the defect.", "O₂ is taken as no richer than at 1000 K and 1 bar, and all else is at 0 K. With the Fermi level less than 1.77 eV above the valence-band top its energy is below zero, so it would form until it had pushed the Fermi level back.", "The remaining notes are on the crystal's structure and ground state.", "Without spin–orbit coupling, a wide gap in r²SCAN of an oxide of Bi is typically within about 10% of the measured edge of absorption."]}, "run_times": {"this_property": ["Our DFT code, r²SCAN single point (20 atoms, 36 k-points): 10 s on 4 vCPUs (Intel Xeon Platinum 8488C).", "Our DFT code, HSE06 single point with band energies (20 atoms, 30 k-points, bands at 5 k-points): 3.4 min on 16 vCPUs (Intel Xeon).", "Our DFT code, r²SCAN single point with band energies (20 atoms, 80 k-points, bands at 4 k-points): 7 s on 16 vCPUs (Intel Xeon).", "Our DFT code, r²SCAN DFPT Γ-point phonons, permittivity and Born charges with their ground state (20 atoms, 36 k-points, further k-points of its own for the field's response): 37 s on 16 vCPUs (AMD EPYC).", "pydefect, finite-size charge corrections, 16 runs: 2 to 4 s each on 4 vCPUs, summing to 48 s.", "Our DFT code, r²SCAN single point, 3 runs (80 atoms, 1 k-point): from 22 s to 98 s (charged cell) on 4 vCPUs (Intel Xeon), summing to 3.5 min.", "Our DFT code, r²SCAN single point with band energies (20 atoms, 80 k-points, bands at 14 k-points): 21 s on 4 vCPUs (AMD EPYC).", "Its runs, timed or not, include those on the perfect crystal, and any on an element, but not those behind its hull of competing phases."]}}